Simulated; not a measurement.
{"fragment": "MoCl5", "formula": "MoCl5", "covered_by": "Si*, 21 in the cell, or 16.9 a nm²", "face": "tetragonal MoSi₂(112)", "about": "Part of a network of reactions for the thermal atomic layer deposition of MoSi2 on itself. The slab was cut from the crystal at rev-vdW-DF2's lattice (a = 3.215, c = 7.867 Å), and is 8.3 Å thick, with its lowest 57% of atoms held and Si outermost. In rev-vdW-DF2 it had the lowest surface energy of 19 endings of 9 low-index faces that aren't polar, each in its smallest cell, at chemical potentials midway between those of the film's equilibria with its two neighbouring solids. In rev-vdW-DF2's tests of this slab with Cl, CO and an adatom, a finer k-mesh than the energies' moved an energy of adsorption by up to 0.02 eV (1.8%), a wider cell (where the site was the same) by 0.03 eV (2.3%), and more held layers by 0.09 eV (7.4%), where the percentages are of those energies' mean size. Its outer atoms shift off their symmetric places, in patterns that lie within 0.02 eV a cell of one another. The film is taken to be this form of the crystal, though it may grow in another, or be amorphous.", "method": "Plane-wave PAW DFT in our DFT code. rev-vdW-DF2 made the structures and vibrations, from starts that learned potentials proposed, and r²SCAN+rVV10, optB88-vdW and RPBE are single points on those structures. optB88-vdW is close kin to rev-vdW-DF2, so their agreement shows little. RPBE has no dispersion, so it binds large fragments too weakly, to the slab and to each other. A star marks what is adsorbed. Energies are electronic, with no zero-point energy unless they say so. PET-MAD ran with D3 dispersion. The slab is Mo24Si60, with its lowest 48 atoms held, in a cell of 1.24 nm² by 27.5 Å, with a dipole correction. Its k-mesh is 2×2 shifted for structures and 3×3 for energies, which are extrapolated from a Gaussian smearing of 0.2 eV. Each energy had a search for lower electronic states. rev-vdW-DF2's also tested for a magnet, and the other methods have spin only where it found one. In a bond or a structure the slab's atoms are marked (s) and the layer's (l), and z is from the slab's highest atom under the layer alone. Atoms count as bonded within 1.22 times the sum of their covalent radii plus 0.1 Å, and hollows of different stacking aren't told apart. Wavenumbers are with the slab held still, so by the reduced mass the stretch of a bond to one of its atoms is too low, by up to about half where that atom is much the lighter. The layer is held still too, so the stretch of a heavy atom's bond to one of its light atoms can be several times too low. The layer serves as the surface. Its atoms stay near their places in the lowest arrangement found in which all touch the slab, and none of the slab's moves by over about 1.8 Å. Each energy is taken against that layer alone. Whatever the equation names is added to the whole layer. Whether such a layer would form, or last at a process's temperature, isn't tested here.", "the_layer_alone_in_rev-vdW-DF2": {"copies_by_their_bonds": {"Si to 1 Si": 10, "Si to 1 Mo and 2 Si": 5, "Si to 1 Mo and 3 Si": 2, "no bond to the slab": 2, "Si to 1 Mo and 1 Si": 1, "Si to 1 Mo and 4 Si": 1}, "contacts_of_bonding_length_between_copies": {"Si–Si": 33}, "it_rebuilds_the_face": "It moves atoms of the slab by up to about 1.6 Å."}, "known_errors": ["Against 9 binding energies of H, O and small molecules on Ru, Rh and Ir, derived from measurements, the mean absolute error was 0.33 eV (29% of the mean size) in rev-vdW-DF2, 0.49 (43%) in r²SCAN+rVV10, 0.33 (29%) in optB88-vdW and 0.29 (25%) in RPBE. In rev-vdW-DF2, all of them were too strong. RPBE's error is mostly that of NH₃ and two alkanes, which it binds too weakly or not at all. In rev-vdW-DF2, 7 differences between them of over 0.2 eV (0.61 on average) were 25% off, and 100% had the right sign. So rev-vdW-DF2 missed our pass mark (0.2 eV and 25%, with differences under 50% off and 85% right in sign). Trends between faces are barely tested. No measured case had a halogen, a precursor or a large ligand, or was on Mo or a compound.", "In all 26 whole reactions that were checked against tabulated enthalpies (of metal halides, carbonyls and RuO₄), all four methods put the way from the gaseous precursor to the film too far uphill, by a mean 1.6 to 1.9 eV a molecule (47% to 57% of the mean size). Their spread doesn't show this error, and how it's shared among the steps is unknown.", "That check is of clean faces. Among spectators only two values were checked, water's binding among O on Ru and CO's barrier to burning among O on Rh (with 0.44 of a layer, against the measured 0.5), and the mean absolute error was 0.18 eV (20% of the mean size) in rev-vdW-DF2, 0.33 (37%) in r²SCAN+rVV10, 0.18 (21%) in optB88-vdW and 0.27 (30%) in RPBE. These are too few for a pass.", "A lower arrangement may exist. A fragment that is no step's reactant has seldom had such a start.", "Of 161 random states and tops on covered faces, a search twice as long from another seed found one lower by over 0.1 eV for 29 (18%), by 1.12 eV at most, and only a higher one for 25. It found one for 1 of the 2 that had none.", "In 14 random cases with no spin in the narrower cells, VASP's r²SCAN+rVV10 gave the saddles' heights over their two ends within 0.008 eV of this program's on average (1.0% of their mean size), and 0.04 eV at worst."], "search": "The learned potential PET-MAD relaxed 112 starts, and then 96 changes to the lowest. The starts brought the free molecule down onto the layer, and as that could bond its centre to the surface, 72 more were docked. Another learned potential relaxed the lowest again, with more starts. DFT relaxed 5 of the proposed structures.", "reaction": "MoCl5(g) → MoCl5*", "its_energy_eV": {"covered": {"rev-vdW-DF2": -3.11, "r²SCAN+rVV10": -3.83, "optB88-vdW": -3.18, "RPBE": -1.82, "range": "2.01 eV, 67% of their mean size (0.72 eV without RPBE)", "signs": "agree"}, "clean": {"rev-vdW-DF2": -3.49, "r²SCAN+rVV10": -3.75, "optB88-vdW": -3.44, "RPBE": -1.91}}, "rise_from_the_clean_face_eV": {"rev-vdW-DF2": 0.38, "r²SCAN+rVV10": -0.08, "optB88-vdW": 0.26, "RPBE": 0.09, "range": "0.46 eV, 227% of their mean size (0.46 eV without RPBE)", "signs": "differ"}, "in_rev-vdW-DF2": {"bonded": "Mo to 2 Si; Cl to 1 Si (×3)", "bonded_on_the_clean_face": "Mo to 2 Mo and 2 Si; Cl to 1 Si (×4)", "bonds_to_the_slab_Å": {"Mo1–Si(l)": [2.53, 2.53], "Cl3–Si(l)": [2.18], "Cl5–Si(l)": [2.3], "Cl6–Si(l)": [2.2]}, "own_bonds_Å": {"Mo1–Cl2": 2.36, "Mo1–Cl3": 2.71, "Mo1–Cl4": 2.35, "Mo1–Cl5": 2.62, "Mo1–Cl6": 2.52}, "bader_charge_e": -1.71, "bader_charges_e": {"Mo1": 1.25, "Cl2": -0.53, "Cl3": -0.65, "Cl4": -0.52, "Cl5": -0.65, "Cl6": -0.61}, "work_function_eV": {"the_layer_alone": 4.71, "with_it": 5.47}, "moment_of_the_cell_μB": 1.96, "structure_Å": "Mo1 0.00 0.00 4.58; Cl2 2.22 -0.81 4.61; Cl3 -0.74 -2.61 4.44; Cl4 -0.63 -0.38 6.81; Cl5 -2.51 0.63 4.20; Cl6 0.87 2.24 5.35; Si(l) 0.10 -0.56 2.12; Si(l) 0.96 1.87 3.18; Si(l) 0.07 -2.83 2.43; Si(l) -3.49 1.28 2.22"}, "doubts": ["Some of these results are doubtful; see the notes after them."], "notes_on_the_results": {"doubts": ["MoCl5* moves distant atoms of the slab or the layer by up to 0.94 Å, so its energy may include a change of the face itself.", "In rev-vdW-DF2 2 of 5 starts of MoCl5* on the clean face didn't stay as they were. The lowest of those became MoCl* + 4 Cl*, 2.13 eV below the given state, which may be short-lived."]}, "run_times": ["a search for a fragment's layers with the learned potential PET-MAD (113 atoms): 2,237 s on 16 vCPUs (AMD EPYC).", "anneals by molecular dynamics, and relaxations with a learned potential, and not DFT (105 atoms): 147 s on one shared H100.", "relaxations with a learned potential, and not DFT, 2 runs (105 to 111 atoms): 1 to 15 s each on one shared H100.", "rev-vdW-DF2 relaxation of a slab in our DFT code, 10 runs (105 to 111 atoms): 78 to 574 s each on 16 vCPUs (AMD EPYC, Intel Xeon).", "rev-vdW-DF2 single point on a slab in our DFT code, with a search for lower electronic states, 6 runs (105 to 111 atoms): 18 to 1,011 s each on 16 vCPUs (AMD EPYC, Intel Xeon).", "a search for a fragment's poses with the learned potential PET-MAD (111 atoms): 1,329 s on 16 vCPUs (AMD EPYC).", "r²SCAN+rVV10 single point on a slab in our DFT code, with a search for lower electronic states, 2 runs (105 atoms): 283 to 304 s each on 16 vCPUs (Intel Xeon).", "optB88-vdW single point on a slab in our DFT code, with a search for lower electronic states, 2 runs (105 atoms): 37 to 61 s each on 16 vCPUs (AMD EPYC, Intel Xeon).", "RPBE single point on a slab in our DFT code, with a search for lower electronic states, 2 runs (105 atoms): 42 to 45 s each on 16 vCPUs (Intel Xeon).", "rev-vdW-DF2 single point on a slab in our DFT code, with a search for lower electronic states (111 atoms): 169 s on 32 vCPUs (Intel Xeon).", "rev-vdW-DF2 force constants of an adsorbate by finite differences in our DFT code (111 atoms): 1,891 s on 16 vCPUs (Intel Xeon).", "r²SCAN+rVV10 single point on a slab in our DFT code, with a search for lower electronic states (111 atoms): 245 s on 32 vCPUs (Intel Xeon).", "optB88-vdW single point on a slab in our DFT code, with a search for lower electronic states (111 atoms): 202 s on 32 vCPUs (Intel Xeon).", "RPBE single point on a slab in our DFT code, with a search for lower electronic states (111 atoms): 212 s on 32 vCPUs (Intel Xeon)."]}